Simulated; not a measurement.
{"formula": "CuNBr", "space_group": "P2_1/c", "property": "effective masses", "method": {"name": "r²SCAN+rVV10 without spin–orbit coupling or phonons, as the bare bands' conductivity masses, averaged over each edge's carriers at 300 K", "program": "The DFT code and BoltzTraP2 26.3.1", "known_error": "We have no test on bands as narrow as its holes', whose masses depend strongly on the functional, and whose real carriers often hop as small polarons, while in our tests the electrons' masses of 12 semiconductors were 8% off HSE06's."}, "notes": ["The layers lie in the bc plane.", "A carrier's mass is the harmonic mean over directions.", "The distance to the next band is the least at one k-point, among the states within 0.1 eV of the edge.", "Values are capped at 50 mₑ. A heavier mass is only rough, and the interpolation's noise can make it far too light.", "The remaining notes are on the crystal's structure and ground state.", "r²SCAN binds monovalent Cu in halides too weakly against divalent Cu and the metal, by 0.3 to 0.5 eV for each Cu atom in our tests against measurement. So it makes the real CuCl, CuBr and CuI unstable, and halides with less Cu too stable.", "r²SCAN+rVV10 puts Cu's and Ag's filled d levels too high, so such a compound's gap is typically 1 to 2 eV too narrow, and can close."], "structure": {"cell": {"a": 9.685, "b": 3.969, "c": 6.647, "beta": 89.71}, "sites": [["Cu", "4e", 0.0461, 0.1911, 0.1405], ["N", "4e", 0.4902, 0.6039, 0.0523], ["Br", "4e", 0.19, -0.0194, 0.8535]], "relaxed_in": "r²SCAN+rVV10", "starting_structure": "a calculated one from the Open Quantum Materials Database"}, "values": {"electron_mass_mₑ": 1.1, "electron_masses_by_direction_mₑ": {"along c": 0.63, "along b": 0.85, "along a": 12}, "electron_mass_within_layers_mₑ": 0.73, "electron_density_of_states_mass_mₑ": 1.4, "effective_density_of_conduction_states_at_300_K_per_cm3": 4e+19, "conduction_bottom_at": "Γ", "distance_to_the_next_conduction_band_eV": 0.4, "hole_mass_mₑ": 3.2, "hole_masses_by_direction_mₑ": {"along c": 1.5, "along b": 3.9, "along a": "over 50"}, "hole_mass_within_layers_mₑ": 2.1, "hole_density_of_states_mass_mₑ": 4.1, "effective_density_of_valence_states_at_300_K_per_cm3": 2.1e+20, "valence_top_at": "Γ", "distance_to_the_next_valence_band_eV": 0.17}, "ground_state": {"method": "r²SCAN+rVV10", "program": "dft", "energy_above_hull_meV_per_atom": 43, "magnetic_order": "none"}, "notes_on_the_results": {"notes": ["Holes, whose edge lies at Γ: 1.46 mₑ along c, 3.86 along b and 860 along a, with a harmonic mean of 3.17. Within the layers the mass runs from 1.46 mₑ along c to 3.86 along b, with a harmonic mean of 2.12. Their density-of-states mass, with all bands and valleys, is 4.15 mₑ. At the edge's own wavevector, the next band lies 0.32 eV lower. Among the states within 0.1 eV of the edge, that vertical distance falls to about 0.17 eV."]}, "run_times": {"this_property": ["r²SCAN+rVV10 single point with band energies, 5 runs (12 atoms, 36 k-points): from 6 s (bands at 64 k-points) to 53 s (bands at 320 k-points) on 16 vCPUs (Intel Xeon), summing to 1.8 min.", "BoltzTraP2, band interpolation and Boltzmann transport (12 atoms, 7 bands, 573 irreducible k-points): 5 s on 4 vCPUs (AMD EPYC).", "Together these used 28 vCPU-minutes."]}}